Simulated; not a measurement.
{"formula": "CaWO4", "space_group": "Cmc2_1", "property": "infrared spectrum", "method": {"name": "r²SCAN, from the harmonic vibrations at Γ and the Born charges", "program": "dft", "known_error": "In our tests of r²SCAN on 200 measured infrared and Raman lines of 41 crystals, half of the frequencies were within 1.6% and nine in ten within 7%, soft ones worst, but no intensity was compared with a measurement."}, "notes": ["By symmetry, the optical modes are 6A2, seen in Raman spectra alone; and 11A1 + 5B1 + 11B2, seen in both Raman and infrared spectra.", "Only a few kinds of bond are examined in naming a mode's motion, so it may also stretch others.", "The lines are at their harmonic, transverse frequencies, and a negative one is imaginary. Stability away from Γ wasn't calculated. Intensities are areas, averaged over directions and for a mole of the formula as it's written. A relative one has the largest as 100, and is null where symmetry forbids the line. Brackets give the direction of the field that is absorbed. Only the main shares of the kinetic energy are given.", "The values leave out spin–orbit coupling.", "The remaining notes are on the crystal's structure and ground state.", "The gap in r²SCAN is typically 20 to 30% too narrow, by our tests."], "caution": "Some of these results are doubtful; see the notes after them.", "structure": {"cell": {"a": 3.822, "b": 14.762, "c": 5.465}, "sites": [["Ca", "4a", 0, 0.1806, 0], ["W", "4a", 0, 0.4105, 0.0505], ["O", "4a", 0, 0.0865, 0.5879], ["O", "4a", 0, 0.3059, 0.2566], ["O", "4a", 0, 0.3418, 0.7792], ["O", "4a", 0, 0.4785, 0.389]], "relaxed_in": "r²SCAN", "starting_structure": "a calculated one from the Alexandria database"}, "values": {"infrared_active_lines": 27, "strongest_line_cm-1": null, "as_calculated_for_the_unstable_structure": {"strongest_line_cm-1": null, "its_intensity_km_per_mol": null, "total_intensity_km_per_mol": 9822, "highest_polar_longitudinal_frequency_cm-1": 906, "lines": [{"frequency_cm-1": -151, "symmetry": "B1 (∥ a)", "relative_intensity": 100, "raman_active": true, "kinetic_energy": "O 61%, W 32%"}, {"frequency_cm-1": -83, "symmetry": "A2", "relative_intensity": null, "raman_active": true, "kinetic_energy": "W 98%"}, {"frequency_cm-1": 70, "symmetry": "B2 (∥ b)", "relative_intensity": 14, "raman_active": true, "kinetic_energy": "W 36%, Ca 35%, O 29%"}, {"frequency_cm-1": 120, "symmetry": "A1 (∥ c)", "relative_intensity": 0, "raman_active": true, "kinetic_energy": "O 47%, Ca 46%"}, {"frequency_cm-1": 133, "symmetry": "A1 (∥ c)", "relative_intensity": 1, "raman_active": true, "kinetic_energy": "Ca 53%, W 39%"}, {"frequency_cm-1": 153, "symmetry": "A2", "relative_intensity": null, "raman_active": true, "kinetic_energy": "Ca 71%, O 29%"}, {"frequency_cm-1": 154, "symmetry": "B2 (∥ b)", "relative_intensity": 4, "raman_active": true, "kinetic_energy": "Ca 44%, W 37%, O 19%"}, {"frequency_cm-1": 162, "symmetry": "A1 (∥ c)", "relative_intensity": 17, "raman_active": true, "kinetic_energy": "Ca 43%, O 30%, W 28%"}, {"frequency_cm-1": 179, "symmetry": "B1 (∥ a)", "relative_intensity": 24, "raman_active": true, "kinetic_energy": "Ca 67%, O 29%"}, {"frequency_cm-1": 211, "symmetry": "B2 (∥ b)", "relative_intensity": 8, "raman_active": true, "kinetic_energy": "Ca 87%"}, {"frequency_cm-1": 227, "symmetry": "A2", "relative_intensity": null, "raman_active": true, "kinetic_energy": "O 83%, Ca 16%"}, {"frequency_cm-1": 245, "symmetry": "A1 (∥ c)", "relative_intensity": 15, "raman_active": true, "kinetic_energy": "O 61%, Ca 22%, W 17%"}, {"frequency_cm-1": 261, "symmetry": "B2 (∥ b)", "relative_intensity": 0, "raman_active": true, "kinetic_energy": "O 88%"}, {"frequency_cm-1": 283, "symmetry": "A1 (∥ c)", "relative_intensity": 23, "raman_active": true, "kinetic_energy": "O 83%"}, {"frequency_cm-1": 294, "symmetry": "A1 (∥ c)", "relative_intensity": 2, "raman_active": true, "kinetic_energy": "O 87%"}, {"frequency_cm-1": 296, "symmetry": "B2 (∥ b)", "relative_intensity": 2, "raman_active": true, "kinetic_energy": "O 86%"}, {"frequency_cm-1": 297, "symmetry": "A2", "relative_intensity": null, "raman_active": true, "kinetic_energy": "O 91%"}, {"frequency_cm-1": 304, "symmetry": "B1 (∥ a)", "relative_intensity": 4, "raman_active": true, "kinetic_energy": "O 95%"}, {"frequency_cm-1": 351, "symmetry": "A2", "relative_intensity": null, "raman_active": true, "kinetic_energy": "O 95%"}, {"frequency_cm-1": 365, "symmetry": "B2 (∥ b)", "relative_intensity": 32, "raman_active": true, "kinetic_energy": "O 80%, W 17%"}, {"frequency_cm-1": 369, "symmetry": "A1 (∥ c)", "relative_intensity": 5, "raman_active": true, "kinetic_energy": "O 79%, W 16%"}, {"frequency_cm-1": 379, "symmetry": "B1 (∥ a)", "relative_intensity": 11, "raman_active": true, "kinetic_energy": "O 93%"}, {"frequency_cm-1": 389, "symmetry": "B2 (∥ b)", "relative_intensity": 0, "raman_active": true, "kinetic_energy": "O 79%, W 15%"}, {"frequency_cm-1": 445, "symmetry": "A1 (∥ c)", "relative_intensity": 5, "raman_active": true, "kinetic_energy": "O 95%"}, {"frequency_cm-1": 453, "symmetry": "B2 (∥ b)", "relative_intensity": 12, "raman_active": true, "kinetic_energy": "O 98%"}, {"frequency_cm-1": 601, "symmetry": "A1 (∥ c)", "relative_intensity": 41, "raman_active": true, "kinetic_energy": "O 95%", "motion": "stretches W–O"}, {"frequency_cm-1": 604, "symmetry": "A2", "relative_intensity": null, "raman_active": true, "kinetic_energy": "O 100%", "motion": "stretches W–O"}, {"frequency_cm-1": 612, "symmetry": "B2 (∥ b)", "relative_intensity": 28, "raman_active": true, "kinetic_energy": "O 93%", "motion": "stretches W–O"}, {"frequency_cm-1": 621, "symmetry": "B1 (∥ a)", "relative_intensity": 73, "raman_active": true, "kinetic_energy": "O 100%", "motion": "stretches W–O"}, {"frequency_cm-1": 699, "symmetry": "A1 (∥ c)", "relative_intensity": 6, "raman_active": true, "kinetic_energy": "O 98%", "motion": "stretches W–O"}, {"frequency_cm-1": 760, "symmetry": "B2 (∥ b)", "relative_intensity": 19, "raman_active": true, "kinetic_energy": "O 95%", "motion": "stretches W–O"}, {"frequency_cm-1": 854, "symmetry": "A1 (∥ c)", "relative_intensity": 8, "raman_active": true, "kinetic_energy": "O 95%", "motion": "stretches W–O"}, {"frequency_cm-1": 899, "symmetry": "B2 (∥ b)", "relative_intensity": 0, "raman_active": true, "kinetic_energy": "O 99%", "motion": "stretches W–O"}]}}, "ground_state": {"method": "r²SCAN", "program": "dft", "energy_above_hull_meV_per_atom": 102, "magnetic_order": "none"}, "notes_on_the_results": {"notes": ["The mode at 151i cm⁻¹ would give the strongest line if its frequency were real. No line or strength counts as a value, since the structure is unstable.", "The Born charges, as means over directions and each element's atoms, are 2.71 for Ca, 8.25 for W and −2.74 for O. A line's dipole needn't follow from the mean Born charges, since their principal values run from −7.34 to −1.07 for O.", "An imaginary frequency means that in r²SCAN the crystal would distort along that vibration. Moving the atoms along the vibration at 151i cm⁻¹ would lower the space group to Cc.", "The remaining notes are on the crystal's structure and ground state.", "The crystal lies 102 meV per atom above another structure of this formula, a measured one (COD 9009627) in space group I4_1/a."]}, "run_times": {"this_property": ["r²SCAN DFPT Γ-point phonons, permittivity and Born charges with their ground state (12 atoms, 60 k-points, 200-point k-mesh for the density and further k-points of its own for the field's response): 63 s on 16 vCPUs (Intel Xeon)."]}}